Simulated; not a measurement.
{"formula": "Sr3MoO6", "space_group": "R-3", "property": "Bader charges", "method": {"name": "r²SCAN, with Bader's analysis of the density", "program": "our DFT code", "known_error": "In our tests on over 100 crystals, our DFT code's and VASP's mean charges of an element differed by 0.01 e in the median, and by about 0.3 e at most, in perchlorates, where our DFT code's match a calculation with all the electrons."}, "notes": ["A Bader charge is not an oxidation state: in a salt it's usually smaller, and in an alloy it also counts how the atoms share the space.", "Our own script averages the atoms' charges, and gives any maximum of the density on a bond between two like atoms of a non-metal or metalloid to those atoms.", "The remaining notes are on the crystal's structure and ground state.", "The gap in r²SCAN is typically 20 to 30% too narrow, by our tests."], "values": {"mean_charges_e": {"Sr": 1.61, "Mo": 2.88, "O": -1.28}, "mean_basin_volumes_Å3": {"Sr": 17.5, "Mo": 8.6, "O": 16.4}}, "structure": {"cell": {"a": 9.817, "c": 11.451}, "sites": [["Sr", "18f", 0.0411, 0.2698, 0.2052], ["Mo", "3a", 0, 0, 0], ["Mo", "3b", 0, 0, 0.5], ["O", "18f", 0.0259, 0.1709, 0.9014], ["O", "18f", 0.0255, 0.1763, 0.4069]], "relaxed_in": "r²SCAN", "starting_structure": "a calculated one from the Alexandria database"}, "ground_state": {"method": "r²SCAN", "program": "our DFT code", "energy_above_hull_meV_per_atom": 27, "magnetic_order": "none"}, "notes_on_the_results": {"notes": ["The remaining notes are on the crystal's structure and ground state.", "The crystal lies 27 meV per atom above another structure of this formula, one built by analogy with a form of Sr₃WO₆, in space group P1."]}, "run_times": {"this_property": ["Our DFT code, r²SCAN single point with Bader charges (20 atoms, 128 k-points): 11 s on 16 vCPUs (AMD EPYC)."]}}